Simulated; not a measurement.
{"formula": "OsBrCl3", "space_group": "P2_1/c", "property": "Bader charges", "method": {"name": "r²SCAN+rVV10, with Bader's analysis of the density", "program": "our DFT code", "known_error": "In our tests on over 100 crystals, our DFT code's and VASP's mean charges of an element differed by 0.01 e in the median, and by about 0.3 e at most, in perchlorates, where our DFT code's match a calculation with all the electrons."}, "notes": ["A Bader charge is not an oxidation state: in a salt it's usually smaller, and in an alloy it also counts how the atoms share the space.", "Our own script averages the atoms' charges, and gives any maximum of the density on a bond between two like atoms of a non-metal or metalloid to those atoms.", "The values leave out spin–orbit coupling.", "The remaining notes are on the crystal's structure and ground state.", "Without a U, the gap in r²SCAN+rVV10 of a compound with moments on an open d shell can be several times too narrow.", "The magnetic orders were compared without spin–orbit coupling, which is strong on Os, and can change which is lowest.", "r²SCAN+rVV10 can choose the wrong magnetic order, or give one to a crystal that really has none."], "caution": "The crystal's structure or ground state is in some doubt; see the notes after the results.", "values": {"mean_charges_e": {"Os": 1.38, "Br": -0.24, "Cl": -0.38}, "mean_basin_volumes_Å3": {"Os": 14.3, "Br": 34.0, "Cl": 25.6}}, "structure": {"cell": {"a": 8.699, "b": 5.906, "c": 13.202, "beta": 132.26}, "sites": [["Os", "4e", 0.0033, 0.0623, 0.1331], ["Br", "4e", 0.3459, 0.217, 0.264], ["Cl", "4e", 0.1036, 0.7391, 0.5686], ["Cl", "4e", 0.1236, 0.6098, 0.8398], ["Cl", "4e", 0.3111, 0.1028, 0.9922]], "relaxed_in": "r²SCAN+rVV10", "starting_structure": "a calculated one from the Alexandria database"}, "ground_state": {"method": "r²SCAN+rVV10", "program": "our DFT code", "energy_above_hull_meV_per_atom": 57, "magnetic_order": "antiferromagnetic"}, "notes_on_the_results": {"notes": ["The remaining notes are on the crystal's structure and ground state.", "Started from a learned potential's guess instead, DFT relaxes the crystal into another form, with space group P2_1/c and 23.88 Å³ per atom, which is 4 meV per atom lower.", "By the formula's charges, its Os has four 5d electrons, and in an octahedron spin–orbit coupling usually leaves such an ion with no moment (J = 0). So the real crystal may well have no moments on Os, and no order of them. In our tests K₂OsBr₆ and Ba₂YIrO₆ kept their moments even with the coupling, though both are really non-magnetic (Warzanowski et al., doi:10.1103/PhysRevB.108.125120, 2023; and Hammerath et al., arXiv:1707.06027, 2017)."]}, "run_times": {"this_property": ["Our DFT code, r²SCAN+rVV10 single point with Bader charges (20 atoms, 90 k-points, spin-polarised): 91 s on 16 vCPUs (Intel Xeon)."]}}